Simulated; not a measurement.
{"formula": "Ba6P2SBr2", "space_group": "C2/m", "property": "relaxed structure and formation energy", "method": {"name": "r²SCAN+rVV10", "program": "dft"}, "notes": ["A learned potential took the relaxation's first steps, and DFT finished it. No distortion of lower symmetry was looked for, except any that an order of spins or orbitals brings, so the crystal may be unstable against one.", "The hull is built from a list of measured and predicted phases of these elements, in the same method. Most of those were relaxed by a learned potential and then loosely by DFT, which in a few left the potential's cell as it was.", "The states at the Fermi level are averaged over about 0.1 eV.", "A label such as Ba1 counts that element's sites, in the structure's order.", "Our list of phases has no other structure of this formula, so none was compared."], "caution": "Some of these results are doubtful; see the notes after them.", "values": {"formation_energy_eV_per_atom": -1.766, "energy_above_hull_meV_per_atom": 26, "cohesive_energy_eV_per_atom": 4.17, "band_gap_eV": 0.0, "states_at_fermi_level_per_eV_per_atom": 0.43, "unenhanced_sommerfeld_coefficient_mJ_per_K2_per_mol_of_atoms": 1.02, "density_g_per_cm3": 4.21, "volume_Å3_per_atom": 38.63, "magnetic_order": "ferromagnetic", "kind_of_order_is_decided_in_this_method": true, "net_moment_μB_per_formula_unit": 0.9, "dimensions_of_bonding": 3, "is_polar": false, "nearest_neighbours_Å": {"Ba–P": 3.15, "Ba–S": 3.17, "Ba–Br": 3.4}, "neighbours": {"Ba1": "2 P at 3.16 Å, 1 S at 3.19 Å and 2 Br at 3.42 Å [BaP₂SBr₂ square pyramid]", "Ba2": "2 P at 3.15 and 3.16 Å, 1 S at 3.17 Å and 2 Br at 3.40 and 3.43 Å [BaP₂SBr₂ square pyramid]", "P": "6 Ba (2 at 3.15 and 4 at 3.16 Å)", "S": "6 Ba (4 at 3.17 and 2 at 3.19 Å)", "Br": "6 Ba (2 at 3.40, 2 at 3.42 and 2 at 3.43 Å)"}, "lowest_mixture_of_other_formulas": [{"formula": "Ba2PBr", "space_group": "R-3m", "share_of_atoms": 0.727, "formation_energy_eV_per_atom": -1.852, "structure_is_by_analogy": true}, {"formula": "BaS", "space_group": "Fm-3m", "share_of_atoms": 0.182, "formation_energy_eV_per_atom": -2.448, "structure_is_from": "the Materials Project"}, {"formula": "Ba", "share_of_atoms": 0.091}], "energy_above_that_mixture_meV_per_atom": 26}, "structure": {"cell": {"a": 8.032, "b": 13.852, "c": 8.096, "beta": 109.35}, "sites": [["Ba", "4i", 0.2632, 0, 0.7787], ["Ba", "8j", 0.2426, 0.167, 0.2222], ["P", "4g", 0, 0.3319, 0], ["S", "2a", 0, 0, 0], ["Br", "4h", 0, 0.1665, 0.5]], "relaxed_in": "r²SCAN+rVV10", "before_relaxation": {"source": "a calculated one from the Alexandria database", "space_group": "C2/m", "cell": {"a": 8.114, "b": 13.996, "c": 8.269, "beta": 109.09}, "sites": [["Ba", "4i", 0.2664, 0, 0.7807], ["Ba", "8j", 0.2424, 0.1668, 0.219], ["P", "4g", 0, 0.3321, 0], ["S", "2a", 0, 0, 0], ["Br", "4h", 0, 0.1669, 0.5]]}}, "notes_on_the_results": {"notes": ["Through its 2 P, 1 S and 2 Br, each Ba shares edges with 8 Ba, and corners with 9 Ba (Ba–P/Br/S–Ba 93 to 180°).", "The formation energy is relative to bcc Ba, black P (measured enthalpies usually start from red P or else from white P, which lies higher), orthorhombic S₈ and solid Br₂.", "DFT often gives a metal weak moments that the real one lacks, so this one's may not be real.", "Its Fermi level lies about 0.4 eV above a gap of about 0.4 eV, with 1 electron between them for every 11 atoms."], "on_the_method": {"known_error": "On compounds with a large volume per atom in our tests, it missed measured formation enthalpies by 0.06 eV per atom and volumes by 1.7% on average. Its competing phases and elements may have used any of our builds. Put on one zero, their energies agreed within 0.13 meV per atom in nine of ten, but about one magnetic run in fifty ended in another state."}}, "run_times": {"relaxation_and_ground_state": ["The learned potential PET-MAD, first guess at the structure, which DFT may not use (11 atoms): 19 s on 4 vCPUs (AMD EPYC).", "r²SCAN+rVV10 single point (11 atoms, 3×3×3 k-mesh, spin-polarised): 22 s on 4 vCPUs (Intel Xeon).", "r²SCAN+rVV10 single point, 9 runs (light settings): from 6 s (11 atoms, 96 k-points, spin-polarised) to 74 s (11 atoms, 84 k-points, spin-polarised) on 16 vCPUs, summing to 4.0 min.", "r²SCAN+rVV10 relaxation, 4 runs (11 atoms): from 18 s (96 k-points, 5 steps) to 34 s (6×6×6 k-mesh, spin-polarised, 2 steps) on 16 vCPUs (Intel Xeon), summing to 1.9 min.", "r²SCAN+rVV10 single point with band energies (11 atoms, 6×6×6 k-mesh, bands at 150 k-points, spin-polarised): 50 s on 16 vCPUs (Intel Xeon).", "Together these used 1.8 vCPU-hours."]}}